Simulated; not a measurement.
{"series": "Crystals of Al with 2 ligands bound by 1 H, 1 ligand bound by 3 N", "what_changes": "the ligands, or the crystal's form", "about": "These values are gathered from the members' own records, and the series may have further members that aren't given here. A pair of members is compared in the methods that have both. The methods disagree on it if two put it in opposite orders, each by more than any stated margin, and it's otherwise too close to tell if one is within that margin. Signs are counted likewise. A percentage is null where the mean size is within the margin. Agreement between methods doesn't show that they're right.", "quantities": [{"quantity": "the static energy of sublimation, in kJ/mol", "methods_and_checks": ["Plane-wave PAW DFT in VASP 6.6.1, at 520 eV, without spin–orbit coupling. rev-vdW-DF2 relaxed the crystal, with its cell and in its starting symmetry unless a mode at Γ proved clearly unstable, and the free molecule. r²SCAN-D4, r²SCAN+rVV10 and, in all but the dearest crystals, PBE0-D4 are single points on those structures. The compound is taken to stay this crystal and to evaporate whole: melting, other crystal forms, the loss of a ligand and decomposition weren't calculated, so a value doesn't show that it can be sublimed. In a check against measurements, rev-vdW-DF2 met our marks for enthalpies and temperatures, but missed our mark for changes between like compounds. They're mostly halides, carbonyls, cyclopentadienyls and β-diketonates, with no amide or alkoxide. Some vibrations, single points and gases' shapes were redone after its first scores. On 69 measured crystals the enthalpy's mean error was 13% in rev-vdW-DF2, 13% in r²SCAN-D4, 19% in r²SCAN+rVV10 and 11% in PBE0-D4, with biases of +8%, +3%, +17% and +3%. Part of that is the measurements', as two of one compound differ by 13% on average, in the 39 that have several. In rev-vdW-DF2 the change between 92 like pairs was off by 14 kJ/mol (81% of its mean size), with the right sign in 40 of the 53 changes of 10 kJ/mol or more. On 29, the kelvins at which a measured pressure is reached were off by 8%, 12%, 8% and 12%, in that order of methods, and the pressures by a mean 1.0, 1.6, 1.0 and 1.7 powers of ten. For the 16 metal-organics, hypothetical packings included, log10 of the calculated pressure over the measured one averaged +1.2, +1.9, +0.1 and +2.4, and 9 M(acac)3's entropies of sublimation were 12 to 20% too high, which r²SCAN+rVV10's high enthalpies offset. Hypothetical packings were off by 24% in 25 enthalpies and 15% in 6 temperatures, in rev-vdW-DF2. The worst temperature, ZrBr4's, was off by -44%."], "members": [{"member": "Al(C8H20N3)H2 (C8H20N3 is CN(C)CC[N-]CCN(C)C) in Pbcn, COD 7007543", "rev-vdW-DF2": 93.1, "r²SCAN-D4": 82.7, "r²SCAN+rVV10": 92.8, "PBE0-D4": 79.8}, {"member": "Al(C10H18N3)H2 (C10H18N3 is CN(C)Cc1ccc(CN(C)C)[n-]1) in P2_1/c, COD 4077363", "rev-vdW-DF2": 101.8, "r²SCAN-D4": 94.5, "r²SCAN+rVV10": 104.6, "PBE0-D4": 93.0}], "agreement": {"margin": 2.0, "all methods": {"on_each_member's_sign": {"agree": 2, "disagree": 0}, "on_each_pair's_order": {"agree": 1, "disagree": 0}}, "r²SCAN-D4 against rev-vdW-DF2": {"on_each_member's_sign": {"agree": 2, "disagree": 0}, "on_each_pair's_order": {"agree": 1, "disagree": 0}, "mean_difference": -8.85, "mean_absolute_difference_as_percent_of_the_mean_size": 9.1, "mean_absolute_difference_in_changes_between_members_as_percent_of_their_mean_size": 35.6}, "r²SCAN+rVV10 against rev-vdW-DF2": {"on_each_member's_sign": {"agree": 2, "disagree": 0}, "on_each_pair's_order": {"agree": 1, "disagree": 0}, "mean_difference": 1.25, "mean_absolute_difference_as_percent_of_the_mean_size": 1.6, "mean_absolute_difference_in_changes_between_members_as_percent_of_their_mean_size": 35.6}, "PBE0-D4 against rev-vdW-DF2": {"on_each_member's_sign": {"agree": 2, "disagree": 0}, "on_each_pair's_order": {"agree": 1, "disagree": 0}, "mean_difference": -11.0, "mean_absolute_difference_as_percent_of_the_mean_size": 11.3, "mean_absolute_difference_in_changes_between_members_as_percent_of_their_mean_size": 51.7}}}]}